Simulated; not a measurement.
{"title": "Electromigration barriers: the Al adatom on ZrAl(001)", "crystal": {"formula": "ZrAl", "structure": "CrB type", "space group": "Cmcm (63)", "r²SCAN conventional cell's edges in Å, and its angles": [3.369, 10.904, 4.275, 90.0, 90.0, 90.0]}, "face": "An ideal cut, bare and relaxed, with no search for a reconstruction or segregation. It has Al and Zr outermost.", "method": "Plane-wave PAW DFT, in a periodic slab of 60 atoms, 8.6 Å thick, with its lowest layers held, about 15 Å of vacuum and a dipole correction, at the perfect crystal's lattice at 0 K, with no spin–orbit coupling or zero-point energy. The learned potential PET-MAD proposed the starting structures, and gives none of the values. Structures and vibrations are r²SCAN's, without spin, with 0.25 eV of Gaussian smearing and k-points about 0.21 Å⁻¹ apart. Energies are single points on an interpolated mesh that is twice as fine, extrapolated from 0.15 eV of smearing to none, each with a search for lower electronic and magnetic states at 0.31 Å⁻¹. PBEsol and RPBE take those structures, scaled to their own volumes of the crystal. The smooth cutoff's middle is 360 eV in r²SCAN and 360 eV in the others.", "lab_check": "This method missed its lab check. The main method differed from 11 measured barriers of a metal's own adatom, on faces of Al, Cu, Ir, Rh and W, by 22% on average (9 too high), and gave no value for 1 more. Our limit for passing is 20%. Vacancies, formation energies and compounds' faces are unchecked.", "our_tests": "In r²SCAN, on pure metals, larger slabs moved 47 defects' easiest barriers on average by 5% of their mean size (0.29 eV at most, and 8 by over 10%), their formation energies by 10% (0.22 eV, and 22), and 39 activation energies by 4% (0.28 eV, and 7). Denser k-points moved barriers and activation energies by under 1% on average, and δD's prefactor by up to twofold. Compounds' faces weren't tested so. A search can miss a lower form or route. ", "about": "As this defect travels it carries 1 Al atom with it. A migration barrier is the highest saddle of the lowest route found on which the defect advances without end, over the lowest form that has the same atoms, which needn't lie on that route. How much it carries depends on its number too, so the activation energy adds its formation energy, with atoms taken from or given to the bulk. That is an effective energy at 300 °C, with the chemical potentials that the bulk's single defects set at the exact composition. δD is its number per area in equilibrium, with its vibrations' entropy, times its diffusion coefficient and an atom's volume, on a terrace with no steps or thermal expansion. Neither δD nor the activation energy is given where it forms for under 0.15 eV in this slab, since a face with so cheap a defect wouldn't stay as it was cut. Rates are from classical harmonic transition-state theory, with the forms in equilibrium with each other, and are poor for barriers under about 0.15 eV. All methods use r²SCAN's vibrations of all the free atoms, in which any mode under 0.8 THz counts as that, but for a saddle's unstable one. Diffusion is that of a walk on the listed hops. A hop with no prefactor of its own takes that of r²SCAN's limiting one, and a form with no vibrations of its own takes the entropy of r²SCAN's lowest. The walk's count of parallel paths can be threefold off. The temperatures stand for a working chip, an accelerated test and the hottest step in making its wiring, at zero pressure. The current's force isn't calculated here. Lengths are in Å, volumes in Å³, charges in e and moments in μB. Bader charges are rough, and are left out where the program found their basins unstable.", "search": {"about": "The potential tried the extra atom's hops, alone and in exchange with a neighbour. The defect could have at most two further misplaced atoms or empty sites, within about 5 Å, and no deeper than 1.6 Å. That width left out its displaced neighbours. A second search, from another seed, went on from the first. It sought no saddle over 7 eV. r²SCAN screened the likely hops by single points, and refined the lowest routes by climbing-image elastic bands.", "on the potential": {"forms": 4, "elastic bands": 42}, "in r²SCAN": {"single points": 9, "relaxations": 2, "elastic bands": 3}}, "effective formation energy of its lowest form, eV": {"RPBE": -0.2}, "supercell": [[0.0, 10.9038, 0.0], [-10.1082, 0.0, 0.0], [0.0, 0.0, 24.0]], "top layers of the clean face, in r²SCAN": {"Al": {}, "Zr": {}}, "forms, with energies over each method's lowest": [{"form": 1, "energy, eV": {"r²SCAN": 0.0, "PBEsol": 0.0, "RPBE": 0.0}, "in r²SCAN": {"parts": [{"part": "Al adatom", "height over the top": 1.04, "straight beneath": "Zr, 3.2 down", "neighbours": {"Al": "2 at 2.53", "Zr": "2 at 2.87, 1 at 3.15"}}], "structure": {"elements, in order": "Al12Zr12Al19Zr18", "positions": [[-6.7388, 6.227, 6.5], [-5.0541, 10.1287, 8.6377], [-5.0541, 0.7751, 6.5], [-3.3694, 4.6768, 8.6377], [-3.3694, 6.227, 6.5], [-1.6847, 10.1287, 8.6377], [-1.6847, 0.7751, 6.5], [0.0, 4.6768, 8.6377], [0.0, 6.227, 6.5], [-8.4235, 10.1287, 8.6377], [-8.4235, 0.7751, 6.5], [-6.7388, 4.6768, 8.6377], [-6.7388, 9.1674, 6.5], [-5.0541, 7.1883, 8.6377], [-5.0541, 3.7155, 6.5], [-3.3694, 1.7364, 8.6377], [-3.3694, 9.1674, 6.5], [-1.6847, 7.1883, 8.6377], [-1.6847, 3.7155, 6.5], [0.0, 1.7364, 8.6377], [0.0, 9.1674, 6.5], [-8.4235, 7.1883, 8.6377], [-8.4235, 3.7155, 6.5], [-6.7388, 1.7364, 8.6377], [-6.7644, 6.208, 10.7737], [-5.0547, 10.0984, 12.8147], [-6.6632, 6.0153, 15.1351], [-5.0537, 0.7472, 10.7323], [-3.3265, 4.6552, 12.8791], [-5.0526, 0.5533, 15.0673], [-3.3437, 6.2077, 10.7738], [-1.7522, 10.1471, 12.9055], [-3.4459, 6.0142, 15.1348], [-1.665, 0.765, 10.7803], [-0.0009, 4.6686, 12.8966], [-2.1168, 0.666, 15.198], [-0.0004, 6.227, 10.7922], [-8.3544, 10.1471, 12.9055], [-0.0017, 6.1527, 15.1537], [-8.443, 0.7654, 10.7803], [-6.7812, 4.656, 12.8788], [-7.9895, 0.6686, 15.1974], [0.0, 1.6534, 16.18], [-6.7553, 9.1217, 10.7478], [-5.0539, 7.1234, 12.9131], [-6.6518, 9.0156, 14.8508], [-5.0541, 3.6845, 10.7694], [-3.4226, 1.734, 12.865], [-5.0555, 3.5778, 14.8521], [-3.3526, 9.1219, 10.7487], [-1.6937, 7.194, 12.9853], [-3.4565, 9.0158, 14.8498], [-1.6748, 3.6738, 10.7516], [0.0, 1.6717, 13.027], [-1.6532, 3.6592, 14.9662], [0.0004, 9.1507, 10.7997], [-8.4148, 7.1933, 12.9859], [0.0012, 9.3518, 14.933], [-8.4337, 3.6743, 10.7519], [-6.6846, 1.735, 12.8647], [-8.4553, 3.6597, 14.9654]]}}}, {"form": 2, "energy, eV": {"r²SCAN": 1.93, "PBEsol": 1.78, "RPBE": 1.71}, "in r²SCAN": {"parts": [{"part": "Al adatom", "height over the top": 1.98, "straight beneath": "Al, 4.2 down", "neighbours": {"Al": "1 at 2.65", "Zr": "1 at 2.83, 1 at 2.86"}, "moment": 0.5}], "note": "It lies at a hop's highest point, with one unstable vibration, and so isn't counted as a resting form."}}], "hops, with energies likewise": [{"hop": 1, "from form": 1, "to form": 1, "moves": ["Al goes 1.87 Å, from off the sites to Al's site", "Al goes 1.87 Å, from Al's site to off the sites"], "saddle, eV": {"r²SCAN": 0.61, "PBEsol": 0.53, "RPBE": 0.53}, "r²SCAN Vineyard prefactor from form 1, THz": 9.8}, {"hop": 2, "from form": 1, "to form": 2, "moves": ["Al goes 3.23 Å"], "saddle, eV": {"r²SCAN": 1.93, "PBEsol": 1.78, "RPBE": 1.71}, "r²SCAN Vineyard prefactor from form 1, THz": 170.0, "note": "Its highest point is an end."}, {"hop": 3, "from form": 2, "to form": 1, "moves": ["Al goes 2.98 Å"], "saddle, eV": {"r²SCAN": 1.9, "PBEsol": 1.8, "RPBE": 1.73}, "r²SCAN Vineyard prefactor from form 1, THz": 160.0}], "directions": {"along [100]": {"the hops in one period of r²SCAN's route, each in some orientation and sense": [1], "limiting hop": {"r²SCAN": 1, "PBEsol": 1, "RPBE": 1}, "migration barrier, eV": {"r²SCAN": 0.61, "PBEsol": 0.53, "RPBE": 0.53, "spread": "0.08 eV, or 15% of their mean size"}, "rates": {"r²SCAN unstable mode, i THz": 3.1, "r²SCAN Vineyard prefactor from form 1, in the fixed cell, THz": 9.8, "log10 of the passages over one such saddle each way, per second, over the number of defects in the lowest form": {"100 °C": {"r²SCAN": 4.8, "PBEsol": 5.8, "RPBE": 5.9, "spread": 1.1}, "300 °C": {"r²SCAN": 7.6, "PBEsol": 8.3, "RPBE": 8.4, "spread": 0.8}, "400 °C": {"r²SCAN": 8.4, "PBEsol": 9.0, "RPBE": 9.1, "spread": 0.7}}}, "log10 of the defect's own diffusion coefficient at 300 °C, in cm²/s": {"r²SCAN": -7.3, "PBEsol": -6.6, "RPBE": -6.6}, "limiting saddle, in r²SCAN": {"moving atoms": [{"element": "Al", "off the straight line": 0.05, "neighbours": {"Al": "1 at 2.51, 1 at 2.58", "Zr": "1 at 2.90, 1 at 2.93, 1 at 3.17, 1 at 3.19"}}, {"element": "Al", "off the straight line": 0.05, "neighbours": {"Al": "1 at 2.51, 1 at 2.58", "Zr": "1 at 2.90, 1 at 2.93, 1 at 3.17, 1 at 3.19"}}], "structure": {"elements, in order": "Al12Zr12Al19Zr18", "positions": [[-6.7388, 6.227, 6.5], [-5.0541, 10.1287, 8.6377], [-5.0541, 0.7751, 6.5], [-3.3694, 4.6768, 8.6377], [-3.3694, 6.227, 6.5], [-1.6847, 10.1287, 8.6377], [-1.6847, 0.7751, 6.5], [0.0, 4.6768, 8.6377], [0.0, 6.227, 6.5], [-8.4235, 10.1287, 8.6377], [-8.4235, 0.7751, 6.5], [-6.7388, 4.6768, 8.6377], [-6.7388, 9.1674, 6.5], [-5.0541, 7.1883, 8.6377], [-5.0541, 3.7155, 6.5], [-3.3694, 1.7364, 8.6377], [-3.3694, 9.1674, 6.5], [-1.6847, 7.1883, 8.6377], [-1.6847, 3.7155, 6.5], [0.0, 1.7364, 8.6377], [0.0, 9.1674, 6.5], [-8.4235, 7.1883, 8.6377], [-8.4235, 3.7155, 6.5], [-6.7388, 1.7364, 8.6377], [-6.7687, 6.2252, 10.7866], [-5.0233, 10.12, 12.8464], [-6.5841, 6.0988, 15.1631], [-5.0624, 0.7571, 10.7489], [-3.3693, 4.6447, 12.8838], [-4.7788, 0.5625, 15.11], [-3.3694, 6.2029, 10.7703], [-1.7155, 10.12, 12.8464], [-3.3693, 5.9693, 15.1212], [-1.6763, 0.7571, 10.7489], [0.0223, 4.6807, 12.889], [-1.9599, 0.5625, 15.11], [0.0299, 6.2252, 10.7866], [-8.4235, 10.1707, 12.9465], [-0.1547, 6.0987, 15.1631], [-8.4235, 0.7564, 10.7863], [-6.7611, 4.6807, 12.889], [-7.168, 1.2878, 15.7777], [0.4293, 1.2878, 15.7777], [-6.7561, 9.145, 10.7764], [-5.049, 7.1705, 12.9316], [-6.6635, 9.1866, 14.8981], [-5.0623, 3.6802, 10.762], [-3.3694, 1.7396, 12.8439], [-5.1087, 3.5651, 14.9042], [-3.3694, 9.1184, 10.7424], [-1.6898, 7.1706, 12.9316], [-3.3694, 8.9661, 14.8299], [-1.6764, 3.6802, 10.7619], [-0.035, 1.72, 12.9157], [-1.6301, 3.5651, 14.9042], [0.0173, 9.145, 10.7764], [-8.4235, 7.1982, 13.0413], [-0.0753, 9.1866, 14.8981], [-8.4235, 3.6676, 10.7523], [-6.7037, 1.72, 12.9157], [-8.4235, 3.7833, 14.9891]]}}}, "across [100]": {"the hops in one period of r²SCAN's route, each in some orientation and sense": [2, 3], "limiting hop": {"r²SCAN": 2, "PBEsol": 3, "RPBE": 3}, "migration barrier, eV": {"r²SCAN": 1.93, "PBEsol": 1.8, "RPBE": 1.73, "spread": "0.21 eV, or 11% of their mean size"}, "rates": {"r²SCAN unstable mode, i THz": 0.2, "r²SCAN Vineyard prefactor from form 1, in the fixed cell, THz": 170.0, "prefactor in a method with another limiting hop or lowest form, from r²SCAN's vibrations of those, as used, THz": {"PBEsol": 160.0, "RPBE": 160.0}, "log10 of the passages over one such saddle each way, per second, over the number of defects in the lowest form": {"100 °C": {"r²SCAN": -11.9, "PBEsol": -10.2, "RPBE": -9.1, "spread": 2.8}, "300 °C": {"r²SCAN": -2.8, "PBEsol": -1.7, "RPBE": -1.0, "spread": 1.8}, "400 °C": {"r²SCAN": -0.2, "PBEsol": 0.7, "RPBE": 1.3, "spread": 1.5}}}, "log10 of the defect's own diffusion coefficient at 300 °C, in cm²/s": {"r²SCAN": -17.2, "PBEsol": -16.3, "RPBE": -15.6}, "limiting saddle, in r²SCAN": {"moving atoms": [{"element": "Al", "off the straight line": 0.0, "neighbours": {"Al": "1 at 2.65", "Zr": "1 at 2.83, 1 at 2.86"}, "moment": 0.5}], "structure": {"elements, in order": "Al12Zr12Al19Zr18", "positions": [[-6.7388, 6.227, 6.5], [-5.0541, 10.1287, 8.6377], [-5.0541, 0.7751, 6.5], [-3.3694, 4.6768, 8.6377], [-3.3694, 6.227, 6.5], [-1.6847, 10.1287, 8.6377], [-1.6847, 0.7751, 6.5], [0.0, 4.6768, 8.6377], [0.0, 6.227, 6.5], [-8.4235, 10.1287, 8.6377], [-8.4235, 0.7751, 6.5], [-6.7388, 4.6768, 8.6377], [-6.7388, 9.1674, 6.5], [-5.0541, 7.1883, 8.6377], [-5.0541, 3.7155, 6.5], [-3.3694, 1.7364, 8.6377], [-3.3694, 9.1674, 6.5], [-1.6847, 7.1883, 8.6377], [-1.6847, 3.7155, 6.5], [0.0, 1.7364, 8.6377], [0.0, 9.1674, 6.5], [-8.4235, 7.1883, 8.6377], [-8.4235, 3.7155, 6.5], [-6.7388, 1.7364, 8.6377], [-6.7254, 6.2179, 10.77], [-5.1048, 10.1139, 12.8939], [-6.7876, 6.0533, 15.1255], [-5.03, 0.7574, 10.7829], [-3.3693, 4.6593, 12.8821], [-5.1899, 0.6286, 15.1501], [-3.3696, 6.2131, 10.7827], [-1.6407, 10.1158, 12.891], [-3.3675, 6.0939, 15.1472], [-1.7103, 0.758, 10.7819], [-0.0119, 4.6727, 12.856], [-1.5434, 0.6268, 15.1513], [-0.0122, 6.2181, 10.77], [-8.4224, 10.1227, 12.8705], [0.0536, 6.0514, 15.1245], [-8.4229, 0.7566, 10.7627], [-6.724, 4.6731, 12.8565], [-8.4264, 0.7115, 15.073], [1.6435, -0.9702, 17.1142], [-6.7387, 9.1304, 10.7424], [-5.0527, 7.1587, 12.9781], [-6.7909, 9.0799, 14.9641], [-5.0458, 3.6733, 10.7565], [-3.3698, 1.6885, 13.0174], [-5.0703, 3.6602, 14.8913], [-3.3711, 9.1262, 10.79], [-1.6863, 7.1588, 12.9768], [-3.3716, 9.1586, 14.8907], [-1.6926, 3.6737, 10.7567], [0.003, 1.7338, 12.9072], [-1.6662, 3.6592, 14.8895], [-0.0002, 9.1311, 10.7437], [-8.4217, 7.1515, 12.9287], [0.0391, 9.0731, 14.9497], [-8.4228, 3.6794, 10.7556], [-6.7419, 1.7343, 12.9089], [-8.422, 3.6646, 14.8595]]}}}}, "for reference, copper's adatom on (111), calculated alike": {"migration barrier, eV": {"r²SCAN": 0.05, "PBEsol": 0.05, "RPBE": 0.05}, "activation energy, with its formation, eV": {"r²SCAN": 0.94, "PBEsol": 0.99, "RPBE": 0.75}}, "doubts": ["Some of these results are doubtful; see the notes after them."], "notes_on_the_results": {"doubts": ["Some of its structures, but not all, have moments on the slab's held underside, and their magnetism lowers them by up to 0.16 eV in r²SCAN. So that much of its energies' differences may not be the defect's own.", "A route's highest point is one of its forms, since no barrier beyond that was resolved.", "A limiting hop's elastic band was stopped when it had nearly converged, or the program doubted it.", "The search found other magnetic states, lower by up to 0.16 eV in r²SCAN, 0.04 eV in PBEsol and 0.07 eV in RPBE. Their energies are used, but their structures weren't relaxed again. r²SCAN tends to overstate metals' magnetism.", "In r²SCAN the Al adatom on (001) forms for under 0.15 eV, so in equilibrium this face wouldn't stay as it was cut.", "In r²SCAN the Zr adatom on (001) forms for under 0.15 eV, so in equilibrium this face wouldn't stay as it was cut."]}, "run_times": ["r²SCAN relaxation of the crystal, and its stresses in each functional, in the DFT code (4 atoms): 116 s on 16 vCPUs (AMD EPYC).", "r²SCAN relaxation of the clean face in the DFT code (10 atoms): 9 s on 16 vCPUs (AMD EPYC).", "r²SCAN relaxation, 3 runs (60 to 61 atoms): 12 to 17 s each on one H100.", "r²SCAN single point, with a search for lower electronic states, in the DFT code, 6 runs (60 to 61 atoms): 34 to 61 s each on one H100.", "PBEsol single point, with a search for lower electronic states, in the DFT code, 6 runs (60 to 61 atoms): 12 to 21 s each on one H100.", "RPBE single point, with a search for lower electronic states, in the DFT code, 6 runs (60 to 61 atoms): 13 to 20 s each on one H100.", "r²SCAN vibrations in the DFT code (60 atoms): 25 s on one H100.", "search for forms and paths on a learned potential, 2 runs (61 atoms): 309 to 324 s each on 16 vCPUs (Intel Xeon).", "r²SCAN single points on proposed structures in the DFT code, 2 runs (61 atoms): 11 to 16 s each on one H100.", "r²SCAN climbing-image elastic band in the DFT code, 3 runs (61 atoms): 19 to 31 s each on one H100.", "r²SCAN vibrations, for some of the atoms, in the DFT code, 9 runs (61 atoms): 46 to 65 s each on one H100."]}